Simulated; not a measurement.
{"series": "Guests making the same hops into vacancies of amorphous ZrB₂, in which only the guest changes", "guest": "Sn", "host": "amorphous ZrB₂", "what": "One Sn atom on a site of Zr, hopping into a vacancy of that site's element beside it. A real glass needn't diffuse by vacancies, which can close up, above all when it's warm.", "method": "Plane-wave PAW DFT in our DFT code, in neutral cells at the host's own lattice, with a Gaussian smearing of 0.1 eV and no vibrational terms. r²SCAN relaxed the atoms to about 0.025 eV/Å, and ran climbing-image elastic bands to 0.06, at the one k-point (¼, ¼, ¼) and without the program's default test that a top has only one unstable direction. Its energies are single points with a search for lower electronic states, on a shifted 2×2×2 mesh, with a smooth cutoff centred on 510 eV, and are extrapolated to no smearing. PBEsol and RPBE have the same structures, scaled to the host's volume in that functional, with no relaxation or search of their own, so a very low barrier can come out negative. They start from r²SCAN's state, or for a foreign guest from V to Ni afresh, with a moment on it.", "search": "The learned potential PET-MAD-S 1.6 tried 24 random vacancies, each with up to three of its nearest like atoms. 23 stayed open at both ends of a hop with a barrier, and each took its easiest such hop. r²SCAN ran 12 of them for the host's own atom, and these are among those that it confirmed. So they aren't a fair sample of all its sites, and probably favour that atom over a guest. A guest starts from that atom's band. The potential also relaxed three bowed paths for it, and r²SCAN ran the lowest that went another way, if that was about as low. Other neighbours' hops, and the vacancy's way back round the guest, weren't tried.", "definitions": "The substitution energy is that of exchanging a host atom for the guest, with both elements as reservoirs. It and the binding count from any lower state to which the host relaxed once its atom was put back (host_settled_by_eV). A vacancy's formation energy is against its own element too. The binding is positive where the guest makes the vacancy cheaper to form. The barrier is the path's top over its start. The activation over the host's own atom is the guest's barrier, less that atom's on the same hop and less the binding. An element's reference is its crystal, relaxed in each functional: white (β) Sn; hexagonal close-packed Zr. A rate is (kT/h) exp(−barrier/kT), with that prefactor assumed, for a guest that is already at the start. It ignores the hop back, and so is no rate of diffusion. Neighbours lie within 0.45 Å of the sum of the two covalent radii. Charges and volumes are Bader's, and are null where the program warned of unstable basins at or beside the guest, and for Be, whose charges proved erratic. Moments are Hirshfeld's, and in a host that is otherwise no magnet a small one on the cell alone may be an artefact. atoms_near lists those within 3.6 Å of the guest, by their x, y and z from it in Å. band is at the one k-point, and gives each image's distance of the guest from its start in Å, and its energy in eV. Of the other bands, an unfinished one was usually stopped as too high, so its top is no saddle, and one to no well ends under 0.05 eV below its top. band's_warnings are the program's own codes. estimated_change_at_a_relaxed_volume_eV comes from the pressures and the bulk modulus, and isn't included in any value.", "lab_check": "This sort of host hasn't been checked. In metallic glasses, changes between guests in the main method's mean activation over the host's own atom missed those in measured activation energies of diffusion by 105% of their size.", "known_errors": "Sites differ, and one guest's barriers in one host scatter by a median 60% of their mean. A missed path leaves a barrier too high. Twice as many bowed paths from another seed moved 48 barriers by a mean of 0.000 eV (0.0% of their mean size). Going from the one k-point to the mesh moved 1309 barriers of voids and vacancies by a mean of 0.05 eV (5% of their mean size), and a 3×3×3 mesh then moved 16 voids' barriers by a mean of 0.02 eV (1% of their mean size). VASP's r²SCAN, on the same structures, differed from 23 barriers by a mean of 0.005 eV (0.5% of their mean size). The test of a top's order left 13 voids' barriers unchanged, 12 of them in metallic glasses. Three more, in trial cells of nitrides, gave no comparison, as the repeat found a lower start. No larger cell was tried.", "the_host": {"cells": "3 periodic cells with no surface, chosen from four or five for a low energy and no strong Bragg peak, though so small a cell can be partly ordered or demixed. Learned potentials quenched them from the melt (NEP89, under 1 GPa, at about 9 and 40 K/ps). The learned PET-MAD-S 1.6 annealed each briefly and kept whichever of 600 or more local disturbances, swaps of unlike atoms among them, lowered it, and r²SCAN relaxed it to about zero stress. Such a glass can still settle further, and a deposited film can be more porous, less pure or crystalline.", "atoms_in_a_cell": {"B": 80, "Zr": 40}, "in_r²SCAN_without_spin": {"density_g_cm3": 5.58, "one_cell's_rough_bulk_modulus_GPa": 190, "states_at_the_Fermi_level_per_eV_and_atom": 0.25, "mean_Bader_charges_e": {"B": -0.79, "Zr": 1.57}}}, "over_the_hops": {"on_Zr_sites": {"substitution_energy_eV": {"count": 4, "mean": {"r²SCAN": 3.58, "PBEsol": 3.46, "RPBE": 3.45}, "r²SCAN's_range": [2.83, 3.95], "r²SCAN's_standard_error": 0.26, "methods'_agreement_beyond_0.05_eV": {"on_each_member's_sign": {"agree": 4, "disagree": 0}, "on_each_pair's_order": {"agree": 4, "disagree": 0, "too_close_to_tell": 2}}}, "binding_to_the_vacancy_eV": {"count": 3, "mean": {"r²SCAN": 0.31, "PBEsol": 0.29, "RPBE": 0.29}, "r²SCAN's_range": [0.15, 0.49], "r²SCAN's_standard_error": 0.1, "methods'_agreement_beyond_0.05_eV": {"on_each_member's_sign": {"agree": 3, "disagree": 0}, "on_each_pair's_order": {"agree": 3, "disagree": 0}}}, "barrier_eV": {"count": 3, "mean": {"r²SCAN": 0.72, "PBEsol": 0.76, "RPBE": 0.71}, "r²SCAN's_range": [0.28, 1.02], "r²SCAN's_standard_error": 0.22, "methods'_agreement_beyond_0.05_eV": {"on_each_member's_sign": {"agree": 3, "disagree": 0}, "on_each_pair's_order": {"agree": 3, "disagree": 0}}}, "activation_over_the_host's_own_atom_eV": {"count": 3, "mean": {"r²SCAN": -1.03, "PBEsol": -1.15, "RPBE": -1.05}, "r²SCAN's_range": [-1.75, -0.22], "r²SCAN's_standard_error": 0.44, "methods'_agreement_beyond_0.05_eV": {"on_each_member's_sign": {"agree": 3, "disagree": 0}, "on_each_pair's_order": {"agree": 3, "disagree": 0}}}}}, "hops": [{"hop": 1, "cell": 1, "between_sites_of": "Zr", "barrier_eV": {"r²SCAN": 1.02, "PBEsol": 1.06, "RPBE": 1.01}, "end_over_start_eV": {"r²SCAN": 0.91, "PBEsol": 0.96, "RPBE": 0.91}, "substitution_energy_eV": {"r²SCAN": 2.83, "PBEsol": 2.73, "RPBE": 2.69}, "binding_to_the_vacancy_eV": {"r²SCAN": 0.15, "PBEsol": 0.14, "RPBE": 0.16}, "activation_over_the_host's_own_atom_eV": {"r²SCAN": -0.22, "PBEsol": -0.29, "RPBE": -0.26}, "barrier_of_the_host's_own_atom_eV": {"r²SCAN": 1.09, "PBEsol": 1.2, "RPBE": 1.11}, "vacancy's_formation_energy_with_no_guest_eV": {"r²SCAN": 4.15, "PBEsol": 4.43, "RPBE": 3.87}, "log10_of_the_hop's_rate_per_s": {"100 °C": {"r²SCAN": -0.9, "PBEsol": -1.4, "RPBE": -0.7, "spread": 0.7}, "400 °C": {"r²SCAN": 5.5, "PBEsol": 5.2, "RPBE": 5.6, "spread": 0.4}}, "in_r²SCAN": {"with_no_vacancy": {"distance_from_the_site_Å": 0.5, "neighbours": {"B": {"count": 3, "shortest_Å": 2.39, "mean_Å": 2.49}, "Zr": {"count": 6, "shortest_Å": 2.9, "mean_Å": 3.1}}, "charge_e": 0.21, "volume_Å³": 19.5, "moment_μB": 0.0}, "at_the_start": {"neighbours": {"B": {"count": 3, "shortest_Å": 2.4, "mean_Å": 2.49}, "Zr": {"count": 6, "shortest_Å": 2.99, "mean_Å": 3.25}}, "charge_e": 0.35, "volume_Å³": 20.8, "moment_μB": 0.0, "atoms_near": "B -1.58 1.80 0.00; B -0.98 -0.84 -2.09; B 1.26 0.85 2.12; B 2.18 0.38 -1.59; B -0.14 -2.31 -1.57; B 2.53 -1.10 -0.79; Zr 1.68 -1.75 1.74; Zr 0.29 2.85 0.87; B 1.53 -2.49 -0.99; B -2.24 -1.85 -1.19; B -1.96 1.89 1.66; Zr -3.23 -0.06 0.23; B 0.30 -3.32 -0.08; Zr 3.15 1.07 0.49; Zr -1.58 -2.65 1.36; B -2.53 1.85 -1.30; B 0.73 -0.22 3.32; B -0.18 -1.64 3.13; Zr 1.33 -1.19 -3.08; B -1.28 3.16 -1.06; B -1.54 -0.69 3.16"}, "at_the_top": {"neighbours": {"B": {"count": 3, "shortest_Å": 2.2, "mean_Å": 2.3}, "Zr": {"count": 4, "shortest_Å": 2.94, "mean_Å": 3.25}}, "charge_e": 0.74, "volume_Å³": 18.9, "moment_μB": 0.0, "atoms_near": "B -1.08 -1.86 -0.47; B 2.17 -0.68 -0.08; B -1.28 2.02 0.39; B -1.10 -1.22 -2.20; B 2.25 0.07 -1.65; B -1.97 1.16 1.69; B 2.71 0.90 -0.23; B 0.39 2.84 0.27; B -2.73 0.89 0.32; Zr 0.24 1.71 2.38; Zr 1.21 -2.27 -1.54; B 2.10 2.22 0.74; B -1.87 0.59 -2.57; B -0.31 -3.30 0.15; B 2.47 -2.15 0.79; B -0.80 2.16 -2.46; B -0.73 3.26 -0.94; Zr 0.53 0.13 -3.43; B -2.12 -2.83 0.55; Zr 1.63 2.61 -1.84"}, "moving_most_across_the_top": "the guest", "at_the_end": {"neighbours": {"B": {"count": 5, "shortest_Å": 2.26, "mean_Å": 2.41}, "Zr": {"count": 5, "shortest_Å": 2.97, "mean_Å": 3.21}}, "charge_e": 0.76, "volume_Å³": 17.6, "moment_μB": 0.0}, "jump_Å": 2.36, "neighbours_left_behind": 6, "other_atoms_that_moved_over_1_Å": [], "band": [[0.0, 0.0], [0.3, 0.11], [0.6, 0.38], [1.0, 0.69], [1.5, 0.96], [1.9, 1.1], [2.4, 1.02]], "moved_with_spin": false, "rise_in_the_cell's_pressure_from_start_to_top_GPa": 0.21, "estimated_change_at_a_relaxed_volume_eV": {"barrier": 0.0}}}, {"hop": 2, "cell": 1, "between_sites_of": "Zr", "doubts": ["At the start, the guest lies over 1 Å from its place in the hop of the host's own atom.", "Some of these results are doubtful; see the notes after them."], "barrier_eV": {"r²SCAN": 0.87, "PBEsol": 0.88, "RPBE": 0.8}, "end_over_start_eV": {"r²SCAN": 0.83, "PBEsol": 0.76, "RPBE": 0.7}, "substitution_energy_eV": {"r²SCAN": 3.6, "PBEsol": 3.63, "RPBE": 3.49}, "binding_to_the_vacancy_eV": {"r²SCAN": 0.28, "PBEsol": 0.29, "RPBE": 0.26}, "activation_over_the_host's_own_atom_eV": {"r²SCAN": -1.11, "PBEsol": -1.35, "RPBE": -1.18}, "barrier_of_the_host's_own_atom_eV": {"r²SCAN": 1.7, "PBEsol": 1.94, "RPBE": 1.72}, "vacancy's_formation_energy_with_no_guest_eV": {"r²SCAN": 3.8, "PBEsol": 4.2, "RPBE": 3.57}, "log10_of_the_hop's_rate_per_s": {"100 °C": {"r²SCAN": 1.2, "PBEsol": 1.0, "RPBE": 2.1, "spread": 1.1}, "400 °C": {"r²SCAN": 6.7, "PBEsol": 6.6, "RPBE": 7.2, "spread": 0.6}}, "in_r²SCAN": {"with_no_vacancy": {"distance_from_the_site_Å": 0.8, "neighbours": {"B": {"count": 2, "shortest_Å": 2.45, "mean_Å": 2.46}, "Zr": {"count": 6, "shortest_Å": 2.88, "mean_Å": 3.11}}, "charge_e": 0.23, "volume_Å³": 19.7, "moment_μB": 0.0}, "at_the_start": {"neighbours": {"B": {"count": 4, "shortest_Å": 2.34, "mean_Å": 2.49}, "Zr": {"count": 4, "shortest_Å": 2.9, "mean_Å": 3.07}}, "charge_e": 0.39, "volume_Å³": 20.7, "moment_μB": 0.0, "atoms_near": "B -0.11 -1.34 1.91; B -0.54 -2.33 0.49; B 1.78 -1.78 -0.45; B 0.75 2.13 1.32; B 1.16 -1.77 -1.97; Zr 0.97 2.55 -0.98; B -0.60 -0.06 2.89; Zr 0.00 0.11 -2.96; B -2.41 0.42 -1.92; B 0.18 1.57 2.70; Zr -1.98 -2.06 -1.44; Zr 2.84 0.07 -1.51; B 0.47 -3.08 -0.87; B -1.48 2.00 -2.10; B -2.31 0.61 2.39; B -3.37 -0.11 -0.42"}, "at_the_top": {"neighbours": {"B": {"count": 4, "shortest_Å": 2.28, "mean_Å": 2.47}, "Zr": {"count": 3, "shortest_Å": 2.87, "mean_Å": 3.07}}, "charge_e": 0.59, "volume_Å³": 21.0, "moment_μB": 0.0, "atoms_near": "B -1.60 -1.33 0.95; B 0.37 -1.94 -1.47; B -0.72 2.32 0.59; B 1.88 -1.69 -0.77; B -1.33 1.48 1.81; Zr 1.41 0.07 -2.50; B 0.87 2.74 0.22; B -2.11 -0.09 2.02; B 0.43 2.34 1.92; B 1.97 2.13 -0.97; B 2.40 -1.64 1.01; Zr -0.52 2.47 -1.77; B -2.01 -2.31 -0.42; Zr 0.26 -3.20 0.48; B -0.25 -1.82 -2.94; B 1.44 -1.87 2.60"}, "moving_most_across_the_top": "the guest", "at_the_end": {"neighbours": {"B": {"count": 5, "shortest_Å": 2.47, "mean_Å": 2.59}, "Zr": {"count": 5, "shortest_Å": 3.0, "mean_Å": 3.31}}, "charge_e": 0.5, "volume_Å³": 20.8, "moment_μB": 0.0}, "jump_Å": 2.37, "neighbours_left_behind": 3, "other_atoms_that_moved_over_1_Å": [], "band": [[0.0, 0.0], [0.3, 0.08], [0.6, 0.27], [1.0, 0.62], [1.4, 0.82], [1.7, 0.89], [2.1, 0.8], [2.4, 0.74]], "moved_with_spin": false, "rise_in_the_cell's_pressure_from_start_to_top_GPa": 0.44, "estimated_change_at_a_relaxed_volume_eV": {"barrier": -0.01}}, "notes_on_the_results": {"doubts": ["The end lies under 0.05 eV below the top, on the band or in the single points, so the guest may fall straight back."]}}, {"hop": 3, "cell": 2, "between_sites_of": "Zr", "barrier_eV": {"r²SCAN": 0.28, "PBEsol": 0.36, "RPBE": 0.33}, "end_over_start_eV": {"r²SCAN": 0.14, "PBEsol": -0.01, "RPBE": 0.06}, "substitution_energy_eV": {"r²SCAN": 3.92, "PBEsol": 3.81, "RPBE": 3.81}, "binding_to_the_vacancy_eV": {"r²SCAN": 0.49, "PBEsol": 0.45, "RPBE": 0.46}, "activation_over_the_host's_own_atom_eV": {"r²SCAN": -1.75, "PBEsol": -1.8, "RPBE": -1.71}, "barrier_of_the_host's_own_atom_eV": {"r²SCAN": 1.54, "PBEsol": 1.71, "RPBE": 1.58}, "vacancy's_formation_energy_with_no_guest_eV": {"r²SCAN": 5.12, "PBEsol": 5.4, "RPBE": 4.78}, "log10_of_the_hop's_rate_per_s": {"100 °C": {"r²SCAN": 9.0, "PBEsol": 8.0, "RPBE": 8.4, "spread": 1.0}, "400 °C": {"r²SCAN": 11.0, "PBEsol": 10.4, "RPBE": 10.7, "spread": 0.6}}, "in_r²SCAN": {"with_no_vacancy": {"distance_from_the_site_Å": 0.3, "neighbours": {"B": {"count": 6, "shortest_Å": 2.37, "mean_Å": 2.52}, "Zr": {"count": 5, "shortest_Å": 2.87, "mean_Å": 3.03}}, "charge_e": 0.52, "volume_Å³": 17.3, "moment_μB": 0.0}, "at_the_start": {"neighbours": {"B": {"count": 6, "shortest_Å": 2.32, "mean_Å": 2.45}, "Zr": {"count": 4, "shortest_Å": 2.97, "mean_Å": 3.03}}, "charge_e": 0.58, "volume_Å³": 18.2, "moment_μB": 0.0, "atoms_near": "B 1.84 -0.17 -1.39; B -0.30 -2.30 -0.26; B 1.04 0.51 2.13; B -1.19 -1.79 1.20; B 1.13 1.39 -1.83; B -2.42 -0.60 0.67; B 0.18 2.00 1.98; Zr -0.22 -1.36 -2.63; Zr -1.32 0.16 2.72; Zr -2.59 1.15 -1.11; B -0.15 2.57 -1.67; Zr 2.66 1.46 0.52; B -1.32 2.48 1.37; B -0.96 3.00 -0.23"}, "at_the_top": {"neighbours": {"B": {"count": 4, "shortest_Å": 2.14, "mean_Å": 2.24}, "Zr": {"count": 3, "shortest_Å": 2.91, "mean_Å": 3.09}}, "charge_e": 0.81, "volume_Å³": 18.7, "moment_μB": 0.0, "atoms_near": "B -1.05 -1.77 -0.60; B 1.14 0.41 -1.82; B 0.38 1.12 1.86; B -1.94 -1.19 0.86; Zr 2.02 2.08 0.22; B 0.32 1.90 -2.19; B 2.80 0.06 -1.17; B -0.52 2.55 1.63; B 0.29 -2.93 -1.03; B -3.12 -0.02 0.32; B 2.06 0.66 2.32; Zr -0.89 -0.75 -2.95; Zr -2.01 0.74 2.35; B -1.62 -1.73 2.49"}, "moving_most_across_the_top": "the guest", "at_the_end": {"neighbours": {"B": {"count": 5, "shortest_Å": 2.33, "mean_Å": 2.5}, "Zr": {"count": 3, "shortest_Å": 3.07, "mean_Å": 3.32}}, "charge_e": 0.94, "volume_Å³": 17.4, "moment_μB": 0.0}, "jump_Å": 2.31, "neighbours_left_behind": 6, "other_atoms_that_moved_over_1_Å": [], "band": [[0.0, 0.0], [0.3, 0.09], [0.7, 0.28], [1.0, 0.3], [1.3, 0.29], [1.9, 0.22], [2.3, 0.19]], "moved_with_spin": false, "rise_in_the_cell's_pressure_from_start_to_top_GPa": 0.12, "estimated_change_at_a_relaxed_volume_eV": {"barrier": 0.0}}}, {"hop": 4, "cell": 3, "between_sites_of": "Zr", "no_barrier": "From both sites the guest relaxed to within 1 Å of one place, so it makes no hop between them.", "no_binding": "The guest's places with and without the vacancy are 2.2 Å apart, so the difference between two sites would count as binding.", "doubts": ["At the start, the guest lies over 1 Å from its place in the hop of the host's own atom."], "substitution_energy_eV": {"r²SCAN": 3.95, "PBEsol": 3.67, "RPBE": 3.79}, "barrier_of_the_host's_own_atom_eV": {"r²SCAN": 0.85, "PBEsol": 0.74, "RPBE": 0.92}, "vacancy's_formation_energy_with_no_guest_eV": {"r²SCAN": 3.72, "PBEsol": 4.1, "RPBE": 3.45}, "in_r²SCAN": {"with_no_vacancy": {"distance_from_the_site_Å": 0.1, "neighbours": {"B": {"count": 6, "shortest_Å": 2.39, "mean_Å": 2.45}, "Zr": {"count": 7, "shortest_Å": 3.04, "mean_Å": 3.24}}, "charge_e": 0.57, "volume_Å³": 17.9, "moment_μB": 0.0}, "at_the_start": {"neighbours": {"B": {"count": 4, "shortest_Å": 2.49, "mean_Å": 2.57}, "Zr": {"count": 3, "shortest_Å": 3.17, "mean_Å": 3.21}}, "charge_e": 0.52, "volume_Å³": 22.8, "moment_μB": 0.0, "atoms_near": "B -0.47 -2.00 1.40; B -2.01 -1.32 0.87; B -2.25 0.39 1.26; B -1.82 1.90 0.17; B 2.25 -1.55 -1.04; B 1.10 -1.60 -2.25; B -1.72 1.91 -1.78; Zr -0.57 0.05 -3.12; B 1.91 2.36 -0.95; Zr -3.03 -0.01 -1.10; B 3.21 -0.42 -0.15; Zr 2.16 -1.94 1.45; B 0.81 2.15 -2.32; B 0.12 -1.91 2.94; B 1.92 2.92 0.80; Zr 2.39 0.45 -2.65"}}}], "run_times": ["r²SCAN relaxations and elastic bands in our DFT code, for a hop into a vacancy, 4 runs (119 atoms): 21 to 36 s each on one H200.", "searches for lower electronic states, and single points in r²SCAN, PBEsol and RPBE, in our DFT code, 5 runs (119 to 120 atoms): 20 to 60 s each on one H200.", "a search for paths on the learned potential PET-MAD-S 1.6, 4 runs (119 atoms): 563 to 642 s each on 4 vCPUs (AMD EPYC).", "r²SCAN relaxations and elastic bands in our DFT code, for a hop into a vacancy, 4 runs (119 atoms): 18 to 23 s each on one H100.", "searches for lower electronic states, and single points in r²SCAN, PBEsol and RPBE, in our DFT code, 10 runs (119 to 120 atoms): 22 to 58 s each on one H100.", "r²SCAN relaxations in our DFT code, of a guest on the host's site, 4 runs (120 atoms): 104 to 295 s each on 8 vCPUs (Intel Xeon).", "r²SCAN relaxation of an element's crystal in our DFT code, 2 runs (2 atoms): 12 to 33 s each on 8 vCPUs (AMD EPYC).", "PBEsol relaxation of an element's crystal in our DFT code, 2 runs (2 atoms): 8 to 26 s each on 8 vCPUs (AMD EPYC).", "RPBE relaxation of an element's crystal in our DFT code, 2 runs (2 atoms): 9 to 28 s each on 8 vCPUs (AMD EPYC)."]}